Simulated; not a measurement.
{"guest": "Ga", "face": "Ti₅Si₃(0001)", "about": "Ga in place of Ti, from the face inwards. That bears on whether it gathers at the face of a growing film of Ti5Si3, or is buried in it. The face was cut from the crystal with a = 7.44, c = 5.10 Å, with Si and Ti outermost. In r²SCAN+rVV10 a thinner clean slab has a lower magnetic state, which isn't used.", "method": "Plane-wave PAW DFT in VASP 6.6.1, with its usual datasets at 450 eV. rev-vdW-DF2 made the structures, from the proposals of the learned potential PET-MAD. RPBE, BEEF-vdW and r²SCAN+rVV10 are single points on those, with all lengths scaled to each one's own lattice. The face is an ideal one, in a small cell with no other defect, and energies are electronic unless they say otherwise. The slab is Ti28Si18, 12.8 Å thick with its lowest 16 atoms held, in a cell of 0.48 nm² by 26.3 Å. Its k-mesh is 3×3 for structures and 5×5 for energies, which are extrapolated from a Gaussian smearing of 0.2 eV, and have a dipole correction. The slab's runs have no spin, and each state was tested for a magnet from one start in rev-vdW-DF2. Against rev-vdW-DF2's, lengths are +1.1% in RPBE, +0.2% in BEEF-vdW, +0.0% in r²SCAN+rVV10. The guest is counted from GaH3 less 3/2 H2, in the gas, and the atom that it replaces from solid Ti, which needn't be in equilibrium with this compound.", "search": "One Ti atom was replaced in each of 4 of its planes, which belong to 2 unlike sublattices. Energies are compared within each. At each site, PET-MAD relaxed 32 starts up to 1.5 Å off the site, and DFT the lowest one or two that stayed within 2.4 Å of it and left the other atoms on theirs. Any structure in which whole planes of the film had slid was set aside, even if lower, since these values are for the unfaulted film. The guest may be lower between the atoms, on top of the face, or where a neighbour has filled the site, none of which is sought here, and nor is any barrier.", "known_errors": ["Our check against measurements, mostly quoted ones, had only lone atoms in pure metals, with no halogen and only two on a lattice site. It added the interstitials' zero-point energies. For the deepest H's energy against the enthalpy of solution in the bulk, in 14 cases (H), rev-vdW-DF2 was off by a mean 0.11 eV (24% of their mean size), and by 21% in the changes between them, which met our mark. The first figure is 42% in RPBE, 52% in BEEF-vdW and 23% in r²SCAN+rVV10. For the face's state against the deepest, beside the enthalpy of segregation, in 15 cases (C, S, Si and H), rev-vdW-DF2 was off by a mean 0.29 eV (23% of their mean size), and by 56% in the changes between them, which missed our mark. The first figure is 25% in RPBE, 25% in BEEF-vdW and 30% in r²SCAN+rVV10. Those on a lattice site were off by 0.70 eV (50%) and 0.75 eV (79%), against measurements that we had marked beforehand as weak.", "In random samples, the differences between a case's states and tops moved by a mean 0.01 eV (1% of their mean size) and at most 0.10 eV, in 174 cases, with two more k-points each way in rev-vdW-DF2. Lone atoms' formation energies then moved by a mean 0.01 eV (1% of their mean size) and at most 0.14 eV, in 171 cases. The Bader charges' grid wasn't tested.", "Our DFT code, a second code with its own datasets, differed on the energies between states and tops by a mean 0.02 eV (1% of their mean size) and at most 0.14 eV, in 122 cases, and in r²SCAN+rVV10 by a mean 0.02 eV (1% of their mean size) and at most 0.15 eV, in 122 cases. It didn't repeat the formation energies.", "On lattice sites, a larger slab moved those differences in rev-vdW-DF2 by a mean 0.11 eV (13% of their mean size) and at most 0.53 eV, in 18 cases, and the formation energies by a mean 0.09 eV (5% of their mean size) and at most 0.59 eV, in 20 cases.", "Between the atoms, a larger slab moved those differences in rev-vdW-DF2 by a mean 0.08 eV (4% of their mean size) and at most 0.37 eV, in 9 cases, and the formation energies by a mean 0.05 eV (4% of their mean size) and at most 0.20 eV, in 9 cases.", "With three times the starts, on the same potential, 1 of 119 states and 1 of 15 tops were new or over 0.05 eV lower."], "sites": [{"site_under_the_outermost_atoms_Å": 0.2, "sublattice": "A", "the_guest_lies": "in the site", "formation_energy_eV": {"rev-vdW-DF2": -1.33, "RPBE": -0.91, "BEEF-vdW": -1.14, "r²SCAN+rVV10": -1.27, "range": "0.42 eV, 36% of their mean size", "signs": "agree"}, "energy_over_that_at_5.1_Å_eV": {"rev-vdW-DF2": -1.58, "RPBE": -1.5, "BEEF-vdW": -1.56, "r²SCAN+rVV10": -1.65, "range": "0.15 eV, 10% of their mean size", "signs": "agree"}, "in_rev-vdW-DF2": {"move_off_the_site_Å": 0.33, "height_over_the_clean_face's_outermost_atoms_Å": -0.25, "nearest_neighbours_Å": {"Si": [2.68, 2.68, 2.8, 3.2], "Ti": [2.8, 2.8, 2.97, 2.97, 3.07, 3.07]}, "bader_charge_e": -0.31, "largest_move_of_a_film_atom_Å": 0.27, "it_and_its_neighbours_Å": "Ga 0.00 0.00 -0.25; Si -0.03 2.68 -0.16; Si -0.03 -2.68 -0.16; Ti -2.34 1.54 -0.20; Ti -2.34 -1.54 -0.20; Si 1.37 0.00 -2.70; Ti -0.67 -1.60 -2.66; Ti -0.67 1.60 -2.66; Ti 2.18 1.98 -1.12; Ti 2.18 -1.98 -1.12; Si 3.17 0.00 0.12"}}, {"site_under_the_outermost_atoms_Å": 1.1, "sublattice": "B", "the_guest_lies": "in the site", "formation_energy_eV": {"rev-vdW-DF2": 0.0, "RPBE": 0.36, "BEEF-vdW": 0.2, "r²SCAN+rVV10": 0.12, "range": "0.36 eV, 212% of their mean size", "signs": "too near zero to tell"}, "energy_over_that_at_3.8_Å_eV": {"rev-vdW-DF2": -0.06, "RPBE": -0.06, "BEEF-vdW": -0.05, "r²SCAN+rVV10": 0.0, "range": "0.06 eV, of values near zero", "signs": "too near zero to tell"}, "in_rev-vdW-DF2": {"move_off_the_site_Å": 0.41, "height_over_the_clean_face's_outermost_atoms_Å": -0.72, "nearest_neighbours_Å": {"Si": [2.48, 2.48, 2.48, 3.01, 3.01, 3.01], "Ti": [2.91, 2.91, 2.91, 3.02]}, "bader_charge_e": 0.01, "largest_move_of_a_film_atom_Å": 0.11, "it_and_its_neighbours_Å": "Ga 0.00 0.00 -0.72; Si -2.33 -0.40 0.03; Si 0.82 2.22 0.03; Si 1.51 -1.82 0.03; Ti -1.89 2.15 -0.24; Ti -0.92 -2.72 -0.24; Ti 2.81 0.56 -0.24; Si -1.51 -1.78 -2.62; Si -0.79 2.20 -2.62; Si 2.30 -0.41 -2.62; Ti 0.00 0.00 -3.74"}}, {"site_under_the_outermost_atoms_Å": 3.8, "sublattice": "B", "the_guest_lies": "in the site", "formation_energy_eV": {"rev-vdW-DF2": 0.07, "RPBE": 0.42, "BEEF-vdW": 0.25, "r²SCAN+rVV10": 0.11, "range": "0.35 eV, 165% of their mean size", "signs": "agree"}, "in_rev-vdW-DF2": {"move_off_the_site_Å": 0.05, "height_over_the_clean_face's_outermost_atoms_Å": -3.8, "nearest_neighbours_Å": {"Ti": [2.57, 2.63, 3.12, 3.12, 3.12], "Si": [2.63, 2.63, 2.63, 2.69, 2.7, 2.7]}, "bader_charge_e": -0.09, "largest_move_of_a_film_atom_Å": 0.05, "it_and_its_neighbours_Å": "Ga 0.00 0.00 -3.80; Ti 0.00 0.00 -6.37; Si -0.77 2.20 -2.57; Si 2.29 -0.43 -2.57; Si -1.52 -1.77 -2.57; Ti 0.00 0.00 -1.16; Si 1.49 -1.79 -5.16; Si 0.81 2.18 -5.16; Si -2.30 -0.39 -5.16; Ti 1.91 2.15 -2.59; Ti 0.91 -2.73 -2.59; Ti -2.82 0.58 -2.59"}}, {"site_under_the_outermost_atoms_Å": 5.1, "sublattice": "A", "the_guest_lies": "in the site", "formation_energy_eV": {"rev-vdW-DF2": 0.24, "RPBE": 0.59, "BEEF-vdW": 0.42, "r²SCAN+rVV10": 0.38, "range": "0.35 eV, 86% of their mean size", "signs": "agree"}, "in_rev-vdW-DF2": {"move_off_the_site_Å": 0.18, "height_over_the_clean_face's_outermost_atoms_Å": -5.14, "nearest_neighbours_Å": {"Si": [2.63, 2.63, 2.9, 2.91, 3.06], "Ti": [2.99, 2.99, 3.08, 3.08, 3.12, 3.12, 3.2, 3.2]}, "bader_charge_e": -0.22, "largest_move_of_a_film_atom_Å": 0.2, "it_and_its_neighbours_Å": "Ga 0.00 0.00 -5.14; Si -0.18 2.62 -5.09; Si -0.18 -2.62 -5.09; Si 1.28 0.00 -7.74; Si 2.91 0.00 -5.17; Ti -2.54 1.57 -5.13; Ti -2.54 -1.57 -5.13; Si 1.35 0.00 -2.39; Ti -0.74 1.59 -7.68; Ti -0.74 -1.59 -7.68; Ti -0.73 1.57 -2.56; Ti -0.73 -1.57 -2.55; Ti 2.06 2.08 -3.83; Ti 2.06 -2.08 -3.83"}}], "doubts": ["Some of these results are doubtful; see the notes after them."], "notes_on_the_results": {"doubts": ["The state at 3.8 Å may be a magnet, as its test with spin gave no usable energy."]}, "run_times": ["rev-vdW-DF2 single points on a crystal at several volumes in VASP, 2 runs (2 to 16 atoms): 539 to 1,258 s each on 16 vCPUs (AMD EPYC, Intel Xeon).", "RPBE single points on a crystal at several volumes in VASP, 2 runs (2 to 16 atoms): 63 to 595 s each on 16 vCPUs (AMD EPYC).", "BEEF-vdW single points on a crystal at several volumes in VASP, 2 runs (2 to 16 atoms): 542 to 1,285 s each on 16 vCPUs (AMD EPYC, Intel Xeon).", "r²SCAN+rVV10 single points on a crystal at several volumes in VASP, 2 runs (2 to 16 atoms): 160 to 1,272 s each on 16 vCPUs (AMD EPYC, Intel Xeon).", "a search with the learned potential PET-MAD, 5 runs (46 atoms): 36 to 64 s each on 16 vCPUs (AMD EPYC, Intel Xeon).", "rev-vdW-DF2 relaxation of a slab in VASP, with the learned potential PET-MAD choosing the steps, 7 runs (46 atoms): 838 to 2,367 s each on 16 vCPUs (AMD EPYC).", "rev-vdW-DF2 single point on a slab in VASP, with Bader's charges by critic2, 5 runs (46 atoms): 1,152 to 3,823 s each on 16 vCPUs (AMD EPYC, Intel Xeon).", "RPBE, BEEF-vdW and r²SCAN+rVV10 single points on a slab in VASP, 5 runs (46 atoms): 3,146 to 18,233 s each on 16 vCPUs (AMD EPYC, Intel Xeon).", "rev-vdW-DF2 test for spin in VASP, 5 runs (46 atoms): 3,251 to 8,786 s each on 16 vCPUs (AMD EPYC, Intel Xeon).", "rev-vdW-DF2 relaxation of a molecule, and its single points in four functionals, in VASP, 2 runs (2 to 4 atoms): 132 to 321 s each on 16 vCPUs (AMD EPYC)."]}